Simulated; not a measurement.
{"formula": "TaNb2In", "space_group": "P4/mmm", "property": "electric field gradients and quadrupole couplings", "method": {"name": "r²SCAN", "program": "dft", "known_error": "In our tests on 74 crystals, 83 quadrupole couplings of various elements lay typically 10% from the measured ones, and within 25% four times in five, though small ones can be far off."}, "notes": ["The gradients are for atoms at rest. Vzz is the tensor's principal value of largest size. A coupling is the size of eQVzz/h, for the isotope's tabulated quadrupole moment Q (Stone, IAEA, INDC(NDS)-0833, 2021).", "Spin–orbit coupling is left out, which can move the gradients at and beside Ta and In. In our tests it moved some heavy elements' by next to nothing, and Bi's in Bi₂Se₃ by over half."], "caution": "Some of these results are doubtful; see the notes after them.", "structure": {"cell": {"a": 3.428, "c": 6.401}, "sites": [["Ta", "1a", 0, 0, 0], ["Nb", "2h", 0.5, 0.5, 0.2315], ["In", "1b", 0, 0, 0.5]], "relaxed_in": "r²SCAN", "starting_structure": "a calculated one from the Alexandria database"}, "values": {"sites": {"Ta": {"Vzz_1e21_V_per_m2": 19.6, "asymmetry": 0.0, "isotope": "181Ta", "quadrupole_coupling_size_MHz": 1501, "highest_NQR_line_MHz": 322}, "Nb": {"Vzz_1e21_V_per_m2": -1.49, "asymmetry": 0.0, "isotope": "93Nb", "quadrupole_coupling_size_MHz": 11.6, "highest_NQR_line_MHz": 1.93}, "In": {"Vzz_1e21_V_per_m2": -4.53, "asymmetry": 0.0, "Vzz_axis": "along c (towards a neighbouring Ta)", "isotope": "115In", "quadrupole_coupling_size_MHz": 84.5, "highest_NQR_line_MHz": 14.1}}}, "ground_state": {"method": "r²SCAN", "program": "dft", "energy_above_hull_meV_per_atom": 4, "magnetic_order": "none"}, "notes_on_the_results": {"notes": ["By Löwdin's projections, In's p orbital along the axis of Vzz holds 0.88 electrons, and the two across it 0.81 each on average. These counts move charge from anions to cations, so they compare only between sites with like neighbours, and to about 0.03 electron. In our tests an imbalance of under 0.2 electron followed the gradient poorly.", "At Ta and Nb, a coarser mesh of k-points may change the gradient by up to a quarter, or by 0.04 × 10²¹ V/m² where it is small."]}, "run_times": {"this_property": ["r²SCAN single point with electric field gradients (4 atoms, 12,696 k-points): 14 s on 16 vCPUs (AMD EPYC).", "r²SCAN single point with electric field gradients (4 atoms, 5,202 k-points): 18 s on 4 vCPUs (AMD EPYC).", "r²SCAN single point (4 atoms, 2,744 k-points): 15 s on 4 vCPUs (AMD EPYC).", "Together these used 5.9 vCPU-minutes."]}}